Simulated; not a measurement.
{"formula": "CuZn3W4O16", "space_group": "P2", "property": "band gap", "method": {"name": "HSE06, without phonons or spin–orbit coupling, but for the values that name the coupling", "program": "dft", "known_error": "In our tests on nine magnetic oxides of copper, HSE06's gap was always wider than the measured one, by 1.4 eV on average."}, "notes": ["Whether the gap is direct is left open, since the calculated cell is nearly 2 copies of a smaller one, whose bands it folds together.", "Excitations within a partly filled d shell can absorb light far below this gap.", "That is with the moments along c, and is only an estimate, since a magnet's band edges may be other states in the two methods.", "The remaining notes are on the crystal's structure and ground state.", "r²SCAN can choose the wrong magnetic order, or give one to a crystal that really has none."], "caution": "The crystal's structure or ground state is in some doubt; see the notes after the results.", "structure": {"cell": {"a": 6.669, "b": 5.762, "c": 6.846, "beta": 92.61}, "sites": [["Cu", "1a", 0, 0.0085, 0], ["Zn", "1d", 0.5, 0.0178, 0.5], ["Zn", "2e", 0.2509, 0.6549, 0.7489], ["W", "1b", 0, 0.1535, 0.5], ["W", "1c", 0.5, 0.1592, 0], ["W", "2e", 0.2494, 0.519, 0.251], ["O", "2e", 0.0422, 0.7095, 0.2008], ["O", "2e", 0.0495, 0.2314, 0.2374], ["O", "2e", 0.2038, 0.4424, 0.5152], ["O", "2e", 0.2068, 0.9609, 0.5514], ["O", "2e", 0.2859, 0.9719, 0.9547], ["O", "2e", 0.2991, 0.445, 0.9861], ["O", "2e", 0.4552, 0.2333, 0.2645], ["O", "2e", 0.4558, 0.7142, 0.2988]], "relaxed_in": "r²SCAN", "starting_structure": "a calculated one from the Materials Project"}, "values": {"band_gap_eV": 3.13, "gap_type": null, "least_direct_gap_eV": null, "band_gap_with_spin_orbit_eV": 3.13, "sizes_of_the_largest_moments_within_atomic_spheres_μB": {"Cu": 0.8}}, "ground_state": {"method": "r²SCAN", "program": "dft", "energy_above_hull_meV_per_atom": 7, "band_gap_eV": 0.69, "band_gap_with_spin_orbit_eV": 0.68, "magnetic_order": "ferromagnetic", "kind_of_order_is_decided_in_this_method": false}, "notes_on_the_results": {"notes": ["Spin–orbit coupling doesn't change the gap in r²SCAN on this structure, and so is taken not to change HSE06's.", "The remaining notes are on the crystal's structure and ground state.", "The magnetic order is undecided, since the lowest states are too close to rank with confidence.", "The gap depends on the order: in r²SCAN and on the same k-points, another state, with opposed spins and no net moment, has a gap that is 0.14 eV wider."]}, "run_times": {"this_property": ["HSE06 single point with band energies (24 atoms, 36 k-points, bands at 6 k-points, spin-polarised): 1.7 min on 16 vCPUs (AMD EPYC)."]}}